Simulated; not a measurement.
{"formula": "LaIn", "space_group": "Pm-3m", "property": "Raman spectrum", "method": {"name": "harmonic modes at Γ, from force constants by perturbation theory in r²SCAN", "program": "The DFT code, with our own scripts for the modes and their symmetries", "known_error": "In our tests on 8 metals, half of 23 measured Raman lines were met within 2.1%, but three were 13 to 15% off."}, "notes": ["The k-points can move a metal's low modes far: in our tests a denser mesh raised one by half in one metal, and made a large imaginary one real in another.", "The remaining notes are on the crystal's structure and ground state.", "A real form can lie above another if it is made at high pressure or temperature. DFT can also misrank two forms, as r²SCAN puts rutile above anatase, and hcp Co above bcc."], "caution": "The crystal's structure or ground state is in some doubt; see the notes after the results.", "structure": {"cell": {"a": 3.956}, "sites": [["La", "1a", 0, 0, 0], ["In", "1b", 0.5, 0.5, 0.5]], "relaxed_in": "r²SCAN", "starting_structure": "a calculated one from the Materials Project"}, "values": {"lines_allowed_by_symmetry": 0, "strongest_line_cm-1": null, "strongest_line_percent_of_area": null, "strongest_line_efficiency_1e-9_per_cm_per_sr": 0, "total_efficiency_1e-9_per_cm_per_sr": 0, "lines": [], "optical_modes_by_where_symmetry_allows_them": {"infrared": "T1u"}}, "ground_state": {"method": "r²SCAN", "program": "dft", "energy_above_hull_meV_per_atom": 19, "magnetic_order": "none"}, "notes_on_the_results": {"notes": ["There is no first-order Raman line. Weaker scattering by pairs of phonons isn't calculated.", "A separate calculation of its harmonic spectrum, by frozen waves, found no imaginary mode at its own wavevectors.", "The remaining notes are on the crystal's structure and ground state.", "The crystal lies 19 meV per atom above another structure of this formula, one from our own calculations in space group I4/mmm."]}, "run_times": {"this_property": ["r²SCAN DFPT Γ-point phonons with their ground state (2 atoms, 3,456 k-points): 25 s on 16 vCPUs (AMD EPYC)."]}}